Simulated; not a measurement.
{"formula": "AgMnCl5", "space_group": "Cc", "property": "refractive index and optical absorption", "method": {"name": "r²SCAN+U+rVV10 by independent particles, moved to HSE06's gap, without excitons, local fields, phonons or spin–orbit coupling", "program": "dft", "known_error": "We have no test on magnets, and in our tests on 54 other crystals with direct gaps over 1.2 eV, it missed the refractive index measured below the gap by 3% on average."}, "notes": ["HSE06 can hold up moments and open a false gap in a compound that is really a metal, as many with one d electron or a mixed valence are.", "The onsets share the error of HSE06's gap. In our tests on 44 magnetic insulators of 3d metals, HSE06 missed the measured gap, mostly an edge of absorption, by 0.7 eV on average, and was usually too wide.", "Coordinates of k are in the reciprocal axes of the conventional cell.", "The remaining notes are on the crystal's structure and ground state.", "r²SCAN+U+rVV10 can choose the wrong magnetic order, or give one to a crystal that really has none."], "caution": "Some of these results are doubtful; see the notes after them.", "structure": {"cell": {"a": 9.43, "b": 7.898, "c": 9.382, "beta": 110.25}, "sites": [["Ag", "4a", 0, 0.0393, 0], ["Mn", "4a", 0.2267, 0.2484, 0.7617], ["Cl", "4a", 0.088, 0.3094, 0.9148], ["Cl", "4a", 0.1793, 0.0392, 0.2657], ["Cl", "4a", 0.2819, 0.4663, 0.263], ["Cl", "4a", 0.368, 0.1915, 0.6192], ["Cl", "4a", 0.4755, 0.2319, 0.0233]], "relaxed_in": "r²SCAN+U+rVV10 (U = 1.7 eV on Mn)", "starting_structure": "a calculated one from the Alexandria database"}, "values": {"refractive_index_at_long_wavelengths": 2.38, "electronic_permittivity": 5.64, "refractive_index_at_589_nm": 2.69, "refractive_index_at_589_nm_by_polarisation": {"at 23° from a": 2.29, "along b": 2.69, "at 43° from c": 3.07}, "birefringence_at_long_wavelengths": 0.226, "birefringence_at_589_nm": 0.782, "abbe_number": null, "onset_of_direct_absorption_at_1_per_μm_eV": 1.54, "onset_above_band_gap_eV": 0.12, "onset_of_direct_absorption_at_10_per_μm_eV": 1.55, "direct_absorption_at_589_nm_per_μm": 16, "efficiency_of_an_ideal_solar_cell_0.5_μm_thick_by_direct_absorption_percent": 28.0}, "ground_state": {"method": "r²SCAN+U+rVV10", "program": "dft", "energy_above_hull_meV_per_atom": 37, "magnetic_order": "antiferromagnetic"}, "notes_on_the_results": {"notes": ["Every transition is moved up by 0.94 eV, which makes the least direct gap 1.54 eV, as in HSE06. The band gap in HSE06 is 1.43 eV, and without phonons nothing is absorbed between the two.", "The transition across r²SCAN+U+rVV10's least direct gap, at a point near k = (0.15, 0.15, 0.32), is weak: its Kane energy 2|p|²/m is 0.03 eV, as a mean over polarisations. No transition at that point up to 3.0 eV higher has a mean Kane energy of 1 eV. But absorption is strong just above that gap, so the transition across the least direct gap doesn't describe the edge.", "Up to 9 eV, the mean ε₂, smoothed by 0.1 eV, has peaks of 4.5 at 1.6 eV, 4.0 at 2.2 eV, 2.8 at 4.4 eV and 3.2 at 5.4 eV.", "Light of 589 nm lies above the direct gap, so the index there is the real part of a complex one, which we haven't tested and which can change fast with the wavelength. The mean index doesn't rise from 656 nm to 486, where it is 2.59 and 2.25, so it has no Abbe number.", "Sunlight (AM1.5G) offers 31.7 mA/cm² above the band gap of 1.43 eV, of which a film 500 nm thick on a mirror, with no reflection at its front, absorbs 27.0 by direct transitions. With only the radiative loss of a perfect absorber with that gap, a film's efficiency would be 28.0%. That is as uncertain as the absorption near the edge.", "The shift exceeds the gap that it corrects, so the strength of the absorption near the edge is uncertain. Where that absorption is strong, the index is uncertain too, even at long wavelengths. In a magnet one shift for all transitions is crude, and those within an ion's own shell, which colour many such crystals, are missing.", "The remaining notes are on the crystal's structure and ground state.", "The crystal's relaxation moved far from the starting structure.", "The crystal's relaxation began in space group C2/c with 14 atoms in the primitive cell, and didn't keep that symmetry.", "The crystal has moments on Ag, which has no U, and in our tests on such compounds the gap in r²SCAN+U+rVV10 was typically a third of HSE06's."]}, "run_times": {"this_property": ["HSE06 single point with band energies (14 atoms, 30 k-points, bands at 7 k-points, spin-polarised): 86 s on 16 vCPUs (Intel Xeon).", "r²SCAN+U+rVV10 single point with independent-particle optics (14 atoms, 128 k-points, 64-point k-mesh for the optics, 140 bands, k·p interpolation between the k-points, spin-polarised): 2.6 min on 16 vCPUs (Intel Xeon).", "r²SCAN+U+rVV10 single point with independent-particle optics (14 atoms, 128 k-points, 1 k-point for the optics, 31 empty bands, spin-polarised): 2.4 min on 16 vCPUs (Intel Xeon).", "Together these used 1.7 vCPU-hours."]}}